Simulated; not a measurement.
{"material": "amorphous Al₄₉Si₁₉La₁₈Hf₁₄ oxynitride with 23% N", "family": "amorphous high-κ oxides", "design": {"base": "Al", "second": "Hf", "second_percent": 14, "third": "La", "third_percent": 18, "fourth": "Si", "fourth_percent": 19, "nitrogen": 23}, "nominal_atomic_percent": {"Al": 19.65, "Hf": 5.62, "La": 7.22, "N": 13.78, "O": 46.12, "Si": 7.62}, "method": "One cell of this glass, which learned potentials quenched from the melt and DFT then relaxed. One cell's values scatter about the glass's. Springs kept the hot anions from pairing. So fast a quench leaves more disorder than a real glass has, and the composition may really crystallise or unmix. VASP then calculated the cells in r²SCAN+rVV10 at one k-point, without spin. A cell counts as relaxed if no force is over 0.15 eV/Å. A learned potential proposes how the ions follow a strain or a field, and directions in which it slides are pinned. That can leave one cell's modulus a fifth too high. The moduli are Voigt's averages, an upper bound. Neighbours are counted within 1.32 times the cation's usual distance to its three nearest anions, and their means are over the cations. The mean bond length averages each kind of bond's median. The formation energy is from the elements' crystals and molecules, whose runs had their own cutoff and k-meshes, with no correction. ε∞ and the Born charges are plain r²SCAN's. The spectrum is VASP's r²SCAN+U, with a U of 3 eV on La's 4f shell, in Dudarev's form. It is of independent electrons on a 2×2×2 mesh, with the empty bands raised by HSE06's shift from r²SCAN+U's levels. Tauc's line is fitted where α is 30,000 to 200,000 per cm, and no gap is given where it ends well below the cells' lowest transitions. The index is at 633 nm, from ε∞ in a finite field, with that spectrum's dispersion.", "check_against_measurements": {"summary": "Against measurements on dense films and bulk glasses of oxides and oxynitrides, this method's mean error, and its root-mean-square error in a change, were: density 1% low and 5% (45 cases); Young's modulus 18% low and 21% (29 cases); index 1% high and 3% (34 cases); dielectric constant κ 3% low and 37% (76 cases); Tauc gap 13% low and 23% (31 cases, and 1 with no value). Over amorphous materials of all sorts, they were 1% high and 2% for 50 bond lengths, and 1% high and 13% for 53 coordination numbers. No formation energy or thermal conductivity was compared. Those cases had no U on La, so the Tauc gap and the index with it haven't been compared with measurements.", "properties": {"density": {"bar": "met", "least_change_taken_as_resolved": "12%"}, "Young's modulus": {"bar": "missed, with an error in a change of 21% (23% among films), against a bar of 11% and 64% for predicting no change", "least_change_taken_as_resolved": "26%"}, "refractive index": {"bar": "missed, with an error in a change of 4.1% among films, against a bar of 3.5% and 19% for predicting no change", "least_change_taken_as_resolved": "7%"}, "dielectric constant κ": {"bar": "missed, with an error in a change of 37% (45% among films), against a bar of 15% and 90% for predicting no change", "least_change_taken_as_resolved": "57%"}, "Tauc gap": {"bar": "missed, with an error in a change of 23%, against a bar of 9% and 39% for predicting no change", "least_change_taken_as_resolved": "26%"}, "mean bond length": {"bar": "missed, with an error in a change of 2.7% among films, against a bar of 2% and 22% for predicting no change", "least_change_taken_as_resolved": "4%"}, "mean coordination number": {"bar": "missed, with an error in a change of 13% (15% among films), against a bar of 10% and 69% for predicting no change", "least_change_taken_as_resolved": "17%"}}}, "atoms_in_the_cell": {"Al": 20, "Hf": 5, "La": 8, "N": 14, "O": 47, "Si": 8}, "density_g_per_cm3": 4.69, "youngs_modulus_gpa": 113.152, "mean_coordination": 4.902, "mean_bond_length_angstrom": 2.036, "formation_energy_ev_per_atom": -2.867, "static_dielectric_constant": 15.184, "refractive_index": 1.907, "tauc_gap_ev": 4.58, "bulk_modulus_gpa": 86.604, "shear_modulus_gpa": 44.123, "electronic_dielectric_constant": 3.534, "hse06_gap_between_levels_at_gamma_ev": 4.115, "failures": [], "structure_from_the_learned_potential": {"cubic_cell_side_angstrom": 10.972, "positions_angstrom": {"Al": [[1.825, 7.436, 5.74], [4.51, 3.308, 4.324], [7.537, 4.032, 9.782], [5.639, 6.116, 9.524], [2.924, 1.131, 0.399], [6.932, 2.221, 2.862], [1.081, 4.591, 7.121], [1.631, 3.459, 9.879], [1.891, 6.347, 2.609], [3.379, 8.363, 3.325], [7.77, 4.872, 1.946], [2.469, 10.461, 5.962], [4.357, 8.138, 7.578], [0.149, 6.016, 0.332], [9.794, 3.182, 3.28], [6.531, 8.262, 2.152], [6.453, 9.05, 10.173], [3.373, 2.491, 6.756], [7.36, 6.757, 7.568], [9.909, 3.151, 0.249]], "Hf": [[4.498, 0.273, 8.596], [1.6, 2.756, 2.479], [9.341, 7.18, 2.644], [9.839, 5.593, 5.227], [9.916, 1.703, 8.451]], "La": [[10.134, 9.828, 5.18], [3.516, 8.508, 0.115], [9.153, 10.857, 1.118], [4.615, 0.215, 3.851], [1.137, 9.586, 8.851], [7.489, 1.901, 5.99], [4.312, 4.538, 1.223], [5.247, 6.199, 5.299]], "N": [[10.284, 4.349, 7.011], [5.578, 6.633, 7.782], [6.931, 7.319, 10.289], [5.908, 2.106, 4.333], [8.322, 5.654, 8.9], [9.952, 10.569, 8.154], [5.774, 9.438, 0.866], [9.187, 4.955, 3.209], [8.006, 5.549, 6.297], [9.762, 7.507, 4.556], [8.167, 3.091, 8.292], [2.071, 4.805, 8.645], [0.344, 2.929, 4.203], [2.615, 2.904, 0.355]], "O": [[1.095, 8.958, 6.34], [0.402, 9.826, 0.345], [0.162, 4.336, 10.73], [0.71, 2.175, 9.064], [5.539, 8.902, 6.259], [4.649, 4.872, 3.555], [1.654, 0.751, 1.654], [7.811, 8.753, 7.538], [5.198, 8.354, 3.359], [3.388, 6.982, 1.891], [8.511, 2.049, 3.611], [8.426, 4.1, 0.371], [7.729, 10.439, 5.464], [9.382, 1.661, 10.442], [3.281, 2.369, 3.446], [5.711, 0.633, 10.209], [1.435, 6.814, 10.45], [2.958, 10.826, 10.133], [1.981, 4.674, 2.308], [1.056, 0.507, 5.515], [5.938, 4.513, 10.192], [3.961, 6.18, 10.241], [7.233, 6.561, 2.21], [4.329, 0.728, 1.441], [9.54, 8.044, 9.242], [9.448, 6.605, 0.357], [4.251, 3.791, 5.989], [6.897, 0.82, 1.719], [8.239, 8.903, 2.254], [2.432, 9.332, 2.064], [3.647, 0.935, 5.915], [3.143, 10.011, 7.573], [5.055, 9.115, 9.085], [0.318, 6.757, 1.946], [10.831, 10.167, 2.858], [3.492, 7.31, 6.206], [10.477, 2.561, 1.762], [6.516, 3.677, 2.02], [3.103, 9.656, 4.553], [6.305, 0.175, 7.449], [0.943, 5.937, 5.954], [1.617, 2.913, 6.53], [9.995, 1.693, 6.313], [2.796, 7.675, 8.614], [3.783, 2.055, 8.381], [7.963, 9.962, 9.957], [2.098, 7.319, 4.012]], "Si": [[8.875, 9.454, 8.71], [8.778, 4.583, 7.603], [6.78, 9.82, 6.617], [5.702, 0.178, 0.776], [2.532, 6.229, 9.344], [0.491, 2.052, 5.609], [1.081, 10.19, 1.792], [8.538, 6.911, 10.025]]}}, "structure_relaxed_by_dft": {"cubic_cell_side_angstrom": 10.957, "positions_angstrom": {"Al": [[1.826, 7.422, 5.725], [4.473, 3.281, 4.332], [7.507, 3.995, 9.763], [5.619, 6.095, 9.5], [2.927, 1.121, 0.404], [6.917, 2.228, 2.851], [1.079, 4.57, 7.116], [1.638, 3.448, 9.867], [1.892, 6.339, 2.596], [3.375, 8.352, 3.317], [7.758, 4.885, 1.923], [2.47, 10.441, 5.965], [4.348, 8.154, 7.551], [0.149, 6.021, 0.327], [9.775, 3.185, 3.268], [6.533, 8.272, 2.154], [6.453, 9.034, 10.156], [3.374, 2.488, 6.783], [7.352, 6.735, 7.549], [9.899, 3.154, 0.239]], "Hf": [[4.482, 0.271, 8.578], [1.589, 2.748, 2.47], [9.337, 7.18, 2.638], [9.853, 5.573, 5.211], [9.899, 1.705, 8.43]], "La": [[10.134, 9.835, 5.185], [3.534, 8.494, 0.121], [9.137, 10.873, 1.125], [4.663, 0.163, 3.88], [1.12, 9.529, 8.859], [7.469, 1.93, 5.988], [4.31, 4.519, 1.224], [5.251, 6.145, 5.314]], "N": [[10.27, 4.305, 7.017], [5.569, 6.629, 7.762], [6.905, 7.296, 10.281], [5.89, 2.106, 4.324], [8.298, 5.63, 8.886], [9.964, 10.543, 8.139], [5.783, 9.439, 0.86], [9.178, 4.966, 3.188], [8.001, 5.531, 6.276], [9.771, 7.487, 4.559], [8.135, 3.072, 8.265], [2.074, 4.795, 8.631], [0.33, 2.963, 4.208], [2.616, 2.898, 0.364]], "O": [[1.102, 8.944, 6.326], [0.386, 9.814, 0.332], [0.163, 4.34, 10.709], [0.704, 2.174, 9.049], [5.524, 8.919, 6.235], [4.605, 4.847, 3.566], [1.645, 0.753, 1.648], [7.802, 8.753, 7.519], [5.19, 8.397, 3.343], [3.404, 6.971, 1.895], [8.494, 2.054, 3.598], [8.41, 4.091, 0.361], [7.716, 10.44, 5.443], [9.367, 1.665, 10.42], [3.242, 2.348, 3.471], [5.687, 0.657, 10.196], [1.427, 6.829, 10.417], [2.957, 10.794, 10.126], [1.96, 4.67, 2.276], [1.069, 0.514, 5.509], [5.914, 4.496, 10.172], [3.95, 6.167, 10.232], [7.214, 6.568, 2.204], [4.321, 0.723, 1.464], [9.519, 8.016, 9.226], [9.424, 6.581, 0.363], [4.276, 3.77, 6.009], [6.893, 0.834, 1.711], [8.236, 8.908, 2.268], [2.418, 9.308, 2.051], [3.664, 0.92, 5.967], [3.155, 9.957, 7.563], [5.066, 9.116, 9.062], [0.322, 6.77, 1.935], [10.811, 10.156, 2.853], [3.498, 7.308, 6.178], [10.458, 2.554, 1.754], [6.505, 3.689, 2.023], [3.088, 9.656, 4.536], [6.308, 0.187, 7.45], [0.946, 5.928, 5.967], [1.627, 2.906, 6.519], [9.98, 1.679, 6.296], [2.809, 7.668, 8.598], [3.762, 2.066, 8.415], [7.958, 9.953, 9.941], [2.091, 7.307, 4.0]], "Si": [[8.871, 9.438, 8.697], [8.759, 4.566, 7.586], [6.775, 9.82, 6.606], [5.692, 0.186, 0.774], [2.531, 6.223, 9.323], [0.495, 2.059, 5.595], [1.075, 10.176, 1.779], [8.509, 6.882, 10.014]]}}, "run_times": ["melt and quench on the learned potential PET-MAD-S 1.6 (with VASP's single points, to correct its pressure), 6 runs (97 to 102 atoms): 3,932 to 7,378 s each on 4 vCPUs (AMD EPYC, Intel Xeon).", "r²SCAN+rVV10 relaxation in VASP, 6 runs (97 to 102 atoms): 368 to 960 s each on 16 vCPUs (AMD EPYC).", "r²SCAN response to a field in VASP, 4 runs (97 to 102 atoms): 1,752 to 2,486 s each on 16 vCPUs (AMD EPYC).", "r²SCAN+rVV10 force constants in VASP, 4 runs (97 to 102 atoms): 384 to 1,137 s each on 16 vCPUs (AMD EPYC).", "r²SCAN+rVV10 elastic constants in VASP, 5 runs (97 to 102 atoms): 1,009 to 2,526 s each on 16 vCPUs (AMD EPYC).", "HSE06 levels in VASP, 4 runs (97 to 102 atoms): 143 to 265 s each on 16 vCPUs (AMD EPYC, Intel Xeon).", "r²SCAN+rVV10 elastic constants in VASP, with no result: 1,313 s on 16 vCPUs (AMD EPYC).", "r²SCAN+U levels in VASP, 4 runs (97 to 102 atoms): 159 to 259 s each on 4 vCPUs (AMD EPYC, Intel Xeon).", "r²SCAN+U optical spectrum in VASP, 4 runs (97 to 102 atoms): 366 to 961 s each on 16 vCPUs (AMD EPYC)."]}